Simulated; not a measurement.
{"formula": "ScMgAu2Al2", "space_group": "P-3m1", "property": "optical response and colour of a metal", "method": {"name": "r²SCAN", "program": "dft", "known_error": "In our tests on 21 metals, its reflectance near 633 nm missed the measured one by 4 percentage points in the median, but by 19 to 28 in copper, TiN and AuAl₂, and in an earlier test by 38 in VN."}, "notes": ["The spectrum is that of independent particles, without local fields or spin–orbit coupling. The free electrons' damping isn't calculated, but taken as 0.1 eV. The transitions between bands are smeared by 0.1 eV, and their lifetimes, which would smooth peaks and dips, are left out.", "A reflectance is a flat surface's at normal incidence, and the colour is that of its mirror reflection in daylight. They and ε are means over polarisations. The film is free-standing and has that mean ε, and the sunlight is AM1.5G. The sphere is far smaller than the wavelength, and a value for a range is a mean over photon energy. The dip is the lowest clear local minimum from 390 to 750 nm, and its place is only rough.", "r²SCAN puts the filled d bands of Au too high, so any transitions from them begin too low, in a true metal by some tenths of an eV.", "The lowest plasmon is taken as the first energy at which ε₁ rises through zero with an ε₂ under 2, or under 5 if that zero is sharp. The strongest peak of energy loss can lie far higher. Over 8 eV ε₁ often grazes zero, so the plasmon can be many eV wide, and another zero could have counted. Its energy hasn't been tested against measurement."], "values": {"unscreened_plasma_energy_of_free_electrons_eV": 5.58, "least_unscreened_plasma_energy_over_polarisations_eV": 4.99, "polarisation_of_plasmon_and_onset": "along c", "lowest_plasmon_eV": 13.34, "interband_onset_eV": null, "reflectance_percent": {"450 nm": 48, "550 nm": 49, "633 nm": 54, "650 nm": 54}, "permittivity_at_633_nm": {"ε1": -3.4, "ε2": 17}, "dip_in_reflectance": {"wavelength_nm": 510, "reflectance_percent": 47}, "interband_ε2": {"0.5 eV": 55, "0.75 eV": 29, "1 eV": 15, "1.25 eV": 13, "1.5 eV": 17, "2 eV": 16, "3 eV": 14, "5 eV": 7.0}, "plasmonic_quality_−ε1/ε2_at_633_nm": 0.2, "colour_CIELAB": {"L*": 76, "a*": 4, "b*": 2, "C*": 4}, "sunlight_absorbed_by_an_opaque_piece_percent": 40, "daylight_through_a_10_nm_film_percent": 32, "width_of_hyperbolic_range_eV": 0.0, "absorption_of_a_small_sphere_in_water_um2_per_um3": {"400 to 700 nm": 17, "700 to 1350 nm": 7.4}, "mean_interband_ε2_from_800_to_2500_nm": 22}, "structure": {"cell": {"a": 4.454, "c": 6.207}, "sites": [["Sc", "1a", 0, 0, 0], ["Mg", "1b", 0, 0, 0.5], ["Au", "2d", "1/3", "2/3", 0.2454], ["Al", "2d", "1/3", "2/3", 0.7467]], "relaxed_in": "r²SCAN", "starting_structure": "a calculated one from the Alexandria database"}, "ground_state": {"method": "r²SCAN", "program": "dft", "energy_above_hull_meV_per_atom": 26, "magnetic_order": "none"}, "notes_on_the_results": {"notes": ["The free electrons' plasma energy is 5.58 eV (5.0 across c and 6.6 along c). The plasmon is given for light polarised along c, where the crystal conducts best. That polarisation's ε₁ first rises through zero at 3.57 eV, but with an ε₂ of 8.4 that is too damped to count as a plasmon. The lowest zero that is sharp, or has little loss, is the plasmon at 13.34 eV.", "Up to 8 eV, the mean ε₂ of the transitions between bands has local peaks of 17 at 1.7 eV and 15 at 3.3 eV. For light polarised along c, the ε₂ of the transitions between bands is already over 1 at 0.3 eV, the lowest energy that is looked at, so no onset is given. A clear window, in which it stays under 1 just above the plasmon, is looked for only where the plasmon lies under 5 eV.", "At 633 nm, by axis, ε is −0.40 + 14i across c and −9.5 + 22i along c. Depending on the polarisation, it reflects 49% across c and 65% along c, a contrast of 16 points.", "Between 0.5 and 5 eV, a small sphere of it in water absorbs with its most prominent peak at 1.40 eV, where its cross-section for each volume is 11 μm² per μm³ and ε is −3.3 + 11i for the polarisation that absorbs most. By 5 eV that cross-section has risen further, to 77. The sphere's plasmon needs ε₁ near −3.5 and a small ε₂.", "From 2.10 eV to 3.31 eV, ε₁ is negative for one polarisation and positive for another, and that is the widest of several such stretches. But to count as hyperbolic it has to be larger in size than ε₂ in both, and no such range is 0.05 eV wide. Within that stretch it comes nearest at 2.72 eV, where ε is 6.8 + 13i across c and −6.5 + 9.1i along c."]}, "run_times": {"this_property": ["r²SCAN single point with independent-particle optics (6 atoms, 700 k-points, 71 bands, k·p interpolation between the k-points): 40 s on 4 vCPUs (AMD EPYC)."]}}